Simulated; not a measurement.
{"material": "R-3m YOF(01-12) on Fm-3m Ag(111)", "what": "A dielectric film's permittivity, and the inverse capacitance of its ideal interface, calculated in r²SCAN+rVV10", "check_against_measurements": "The interface capacitance from this method failed its check against measurements, so it is only an ideal, abrupt interface's and shouldn't be taken for a real device's. On six measured capacitors it did worse than guessing, being about 60 m²/F too low for two of amorphous Al₂O₃, for which sapphire stood in, and from 7 too low to 9 too high for the others. The permittivities were far better than guessing, but also missed the bars that were set beforehand: the static one through a few crystals with soft modes, and the electronic one narrowly.", "cell": {"method": "Both lattices are from r²SCAN+rVV10 in VASP, and the electrode is strained to fit the film. This is the pair's smallest fit, whose faces needn't be those that would grow. The learned potential PET-MAD, with D3's dispersion, relaxed 32 placings and chose the endings and how the two lie. r²SCAN+rVV10 in our DFT code then relaxed the stack to 0.01 eV/Å, within any symmetry that it nearly had, and with the electrode's last 3 Å held where that potential left it. The DFT runs have no spin. It wasn't searched for unstable modes, and nothing tests whether the two would react.", "film": {"bulk_lattice_lengths_A": [3.786, 3.786, 18.832], "atoms": 84, "thickness_between_outer_atoms_A": 20.2, "plane_at_the_interface_before_relaxing": "2 F and 2 O"}, "electrode": {"bulk_lattice_lengths_A": [4.083, 4.083, 4.083], "atoms": 35, "thickness_between_outer_atoms_A": 9.5, "plane_at_the_interface_before_relaxing": "7 Ag", "strain_in_the_plane": "+0.5% and −0.9%"}, "shortest_distance_across": "2.45 Å, from the electrode's Ag to the film's O"}, "definitions": "The permittivity is along the film's normal. For a film of thickness t, 1/C per area is t/(ε ε₀) plus this one interface's inverse capacitance, and a capacitor's other interface adds its own. t counts from where the film would begin if all its atoms had the density of its middle, and each Å by which that plane is moved into the film adds 11.29/ε m²/F. A negative value only means that the film acts thinner than t. The added oxide thickness is the same quantity in Å of SiO₂. The electrode's imperfect screening is included. A small part of that, the Fermi level's rise within its bands, was worked out from its levels outside the program. Here t counts from 1.57 Å above the electrode's highest atom. Our DFT code's own output counts t from the input's dielectric_boundary, midway between the two sides, and lacks that small part, so it prints another value.", "with_relaxed_ions": {"method": "r²SCAN+rVV10, on 4×4 k-points with 0.15 eV of Gaussian smearing. A charged sheet over the film draws in 3×10¹² electrons per cm², and the values come from a straight line through the potential's change in the film. The ions relax in its field, at 0 K, with the film free along its normal and in shear but clamped in its plane. Constant forces cancel those that the first relaxation left.", "program": "Our DFT code (PAW, 500 eV)", "known_error": "The permittivity was a median of 4% from measurements at room temperature, on 39 crystals, but four of the five measured above 30 came out 18 to 110% too high. The inverse capacitance failed its check, and in trials on about 40 stacks a thicker film, a tighter relaxation or an electrode's finer k-mesh moved it by up to 0.8 m²/F, but for one that then fell into another structure.", "errors_from_the_lines_bend_and_any_leak_alone": {"permittivity": 0.009, "inverse_capacitance_m2_per_F": 0.008}, "static_permittivity": 12.0, "inverse_interface_capacitance_m2_per_F": 1.2, "added_oxide_thickness_A": 0.4}, "with_frozen_ions": {"method": "r²SCAN+rVV10, on 4×4 k-points with 0.15 eV of Gaussian smearing. A charged sheet over the film draws in 3×10¹² electrons per cm², and the values come from a straight line through the potential's change in the film. The ions are frozen.", "program": "Our DFT code (PAW, 500 eV)", "known_error": "The permittivity was 5% too high on average, against 36 measured crystals. This inverse capacitance wasn't compared with measurements. A k-mesh twice as fine moved it by up to 0.3 m²/F on ten electrodes. VASP repeated it within 0.5 on five of the six stacks that had a value in both codes.", "errors_from_the_lines_bend_and_any_leak_alone": {"permittivity": 0.001, "inverse_capacitance_m2_per_F": 0.01}, "electronic_permittivity": 3.31, "inverse_interface_capacitance_m2_per_F": 1.8, "added_oxide_thickness_A": 0.6}, "bulk_crystal": {"method": "The dielectric response of the film's bulk crystal in r²SCAN+rVV10, along the film's normal, at 0 K and in a fixed cell", "program": "our DFT code", "known_error": "Against measurements, the electronic value was 5% too high on average (41 crystals). The static one was a median of 5% off (43), but up to 60% too high where a mode is soft, and over three times too high in rutile.", "pressure_at_this_lattice_GPa": 0.0, "static_permittivity": 12.1, "electronic_permittivity": 3.31}, "structure": {"about": "As relaxed above. The first 84 atoms are the film's.", "cell_in_the_plane_A": [[-7.572, 0.0], [-3.786, -6.647]], "symbols": "O F Y Y F O O F Y Y F O O F Y Y F O O F Y Y F O O F Y Y F O O F Y Y F O O F Y Y F O O F Y Y F O O F Y Y F O O F Y Y F O O F Y Y F O O F Y Y F O O F Y Y F O O F Y Y F O Ag Ag Ag Ag Ag Ag Ag Ag Ag Ag Ag Ag Ag Ag Ag Ag Ag Ag Ag Ag Ag Ag Ag Ag Ag Ag Ag Ag Ag Ag Ag Ag Ag Ag Ag", "positions_A": "-5.70 -3.09 37.95; -7.60 -6.45 38.09; -5.70 -5.15 37.22; -7.59 -2.18 37.20; -5.70 -0.77 36.50; -3.81 -4.33 36.38; -7.60 -1.95 34.95; -5.70 -5.43 34.87; -7.60 -4.09 34.16; -5.70 -1.07 34.10; -3.81 -6.37 33.40; -5.70 -3.20 33.33; -5.70 -0.86 31.84; -7.60 -4.36 31.77; -5.70 -3.00 31.08; -3.81 0.02 30.99; -5.70 -5.28 30.30; -3.81 -2.12 30.24; -7.60 -6.43 28.74; -5.70 -3.27 28.68; -7.60 -1.93 27.99; -5.70 -5.55 27.89; -3.81 -4.20 27.20; -5.70 -1.04 27.14; -5.70 -5.35 25.64; -7.60 -2.19 25.59; -5.70 -0.85 24.90; -7.60 -4.47 24.80; -5.70 -3.11 24.11; -3.81 0.04 24.04; -7.60 -4.27 22.55; -5.71 -1.11 22.48; -7.60 -6.41 21.79; -5.71 -3.38 21.71; -3.81 -2.05 21.00; -5.71 -5.52 20.95; -5.71 -3.16 19.49; -7.59 -0.04 19.41; -5.70 -5.32 18.71; -7.60 -2.32 18.64; -5.71 -0.97 17.93; -3.83 -4.40 17.91; -1.92 -3.09 37.95; -3.81 -6.45 38.09; -9.49 -5.15 37.22; -3.81 -2.18 37.20; -1.92 -0.77 36.50; -7.59 -4.33 36.38; -3.81 -1.95 34.95; -9.49 -5.43 34.87; -3.81 -4.09 34.16; -1.92 -1.07 34.10; -7.60 -6.37 33.40; -1.92 -3.20 33.33; -1.92 -0.86 31.84; -3.81 -4.36 31.77; -1.92 -3.00 31.08; -7.60 0.02 30.99; -9.49 -5.28 30.30; -7.60 -2.12 30.24; -3.81 -6.43 28.74; -1.92 -3.27 28.68; -3.81 -1.93 27.99; -9.49 -5.55 27.89; -7.60 -4.20 27.20; -1.92 -1.04 27.14; -9.49 -5.35 25.65; -3.81 -2.19 25.59; -1.92 -0.85 24.89; -3.81 -4.47 24.80; -1.92 -3.11 24.11; -7.60 0.04 24.05; -3.81 -4.27 22.55; -1.92 -1.11 22.48; -3.81 -6.41 21.79; -9.49 -3.38 21.71; -7.60 -2.04 21.00; -9.49 -5.52 20.94; -1.92 -3.17 19.47; -3.82 -0.04 19.41; -9.50 -5.32 18.70; -3.82 -2.31 18.64; -1.91 -0.96 17.94; -7.59 -4.43 17.92; -3.54 -2.63 6.00; -4.62 -3.90 8.37; -2.98 -4.23 10.72; -3.51 -2.67 13.07; -4.53 -3.94 15.52; -6.79 -6.43 6.00; -4.08 -1.05 8.37; -2.45 -1.38 10.73; -6.76 -6.43 13.09; -4.03 -1.09 15.37; -8.41 -1.68 6.00; -1.92 -2.95 8.37; -7.84 -3.28 10.72; -8.37 -1.71 13.03; -1.85 -2.97 15.38; -4.09 -5.48 6.00; -1.38 -0.10 8.37; -7.31 -0.42 10.70; -4.05 -5.50 13.06; -1.32 -0.14 15.38; -5.71 -0.73 6.00; -6.79 -2.00 8.37; -5.15 -2.34 10.71; -5.66 -0.76 13.01; -6.73 -2.02 15.36; -8.95 -4.53 6.00; -10.03 -5.80 8.37; -8.38 -6.13 10.70; -8.89 -4.55 13.07; -9.97 -5.85 15.32; -6.25 -3.58 6.00; -7.33 -4.85 8.37; -5.69 -5.18 10.72; -6.19 -3.63 13.12; -7.29 -4.87 15.53"}, "run_times": ["structure search with the learned potential PET-MAD and D3 (119 atoms): 123 s on 16 vCPUs (Intel Xeon).", "r²SCAN+rVV10 relaxation of the stack in our DFT code (119 atoms): 425 s on 16 vCPUs (AMD EPYC).", "r²SCAN+rVV10 gating of the stack with frozen ions in our DFT code (119 atoms): 739 s on 16 vCPUs (AMD EPYC).", "r²SCAN+rVV10 gating of the stack with relaxed ions in our DFT code (119 atoms): 2,115 s on 32 vCPUs (AMD EPYC).", "r²SCAN+rVV10 dielectric response of the bulk crystal in our DFT code (6 atoms): 47 s on 16 vCPUs (AMD EPYC)."]}